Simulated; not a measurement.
{"material": "YNi2Si2", "structure_type": "ThCr2Si2 type", "space_group": "I4/mmm (139)", "method": "Plane-wave PAW DFT, on a perfect, fully ordered crystal. r²SCAN, PBEsol and RPBE each relaxed it at 0 K within its space group, and searched its primitive cell for a lower electronic or magnetic state. Each keeps its own lattice. The main method is r²SCAN, whose lattice and moments any further method takes, with no such search. Spin–orbit coupling is left out unless it's named. The linearised Boltzmann equation was solved with harmonic phonons and their couplings from density-functional perturbation theory. It leaves out thermal expansion, anharmonicity, defects, and scattering by other electrons or by spins. A mean resistivity is that of the mean conductivity. A mean free path is the Fermi surface's ρλ over the resistivity, unless it's weighted by the current.", "lab_check": "This method missed its lab check. At room temperature the main method differed from the measured phonon-limited resistivities of 10 compounds by a factor of 1.6 on average (7 too low). Studies of one compound can differ by 70%. It differed from 16 less certain values, most of which include defects' resistance, by a factor of 1.9 on average (15 too low).", "conventional_cell_by_method": {"r²SCAN": {"a_A": 3.9479, "c_A": 9.4912}, "PBEsol": {"a_A": 3.9218, "c_A": 9.4598}, "RPBE": {"a_A": 3.9989, "c_A": 9.6246}}, "primitive_cell_in_r²SCAN": {"vectors_A": [[-1.974, 1.974, 4.7456], [1.974, -1.974, 4.7456], [1.974, 1.974, -4.7456]], "fractional_sites": [["Y", 0.0, 0.0, 0.0], ["Si", 0.6282, 0.6282, 0.0], ["Si", 0.3718, 0.3718, 0.0], ["Ni", 0.25, 0.75, 0.5], ["Ni", 0.75, 0.25, 0.5]]}, "by_method": {"r²SCAN": {"resistivity_uohm_cm": {"295 K": {"along a": 20.9, "along c": 11.7, "mean": 16.6}, "373 K": {"along a": 26.7, "along c": 14.9, "mean": 21.1}, "673 K": {"along a": 46.7, "along c": 26.3, "mean": 37.1}}, "at_295_K": {"mean_free_path_nm": {"along a": 5.58, "along c": 7.17}, "current_weighted_mean_free_path_nm": {"along a": 6.91, "along c": 8.14}}, "on_the_0_K_Fermi_surface": {"electron_phonon_coupling": 0.396, "transport_coupling": {"along a": 0.459, "along c": 0.424}, "log_mean_phonon_meV": 21.0, "squared_plasma_energy_eV2": {"along a": 21.2, "along c": 34.9}}}, "PBEsol": {"resistivity_uohm_cm": {"295 K": {"along a": 20.6, "along c": 11.5, "mean": 16.3}, "373 K": {"along a": 26.1, "along c": 14.6, "mean": 20.7}, "673 K": {"along a": 45.3, "along c": 25.7, "mean": 36.1}}, "at_295_K": {"mean_free_path_nm": {"along a": 5.6, "along c": 6.87}, "current_weighted_mean_free_path_nm": {"along a": 6.85, "along c": 7.83}}, "on_the_0_K_Fermi_surface": {"electron_phonon_coupling": 0.42, "transport_coupling": {"along a": 0.474, "along c": 0.471}, "log_mean_phonon_meV": 21.1, "squared_plasma_energy_eV2": {"along a": 20.4, "along c": 34.8}}}, "RPBE": {"resistivity_uohm_cm": {"295 K": {"along a": 22.1, "along c": 12.0, "mean": 17.3}, "373 K": {"along a": 28.0, "along c": 15.3, "mean": 21.9}, "673 K": {"along a": 48.6, "along c": 26.7, "mean": 38.2}}, "at_295_K": {"mean_free_path_nm": {"along a": 5.5, "along c": 6.73}, "current_weighted_mean_free_path_nm": {"along a": 6.62, "along c": 7.59}}, "on_the_0_K_Fermi_surface": {"electron_phonon_coupling": 0.406, "transport_coupling": {"along a": 0.453, "along c": 0.453}, "log_mean_phonon_meV": 20.5, "squared_plasma_energy_eV2": {"along a": 18.7, "along c": 32.9}}}, "r²SCAN with spin–orbit coupling": {"resistivity_uohm_cm": {"295 K": {"along a": 21.1, "along c": 11.8, "mean": 16.7}, "373 K": {"along a": 26.8, "along c": 15.1, "mean": 21.3}, "673 K": {"along a": 47.1, "along c": 26.6, "mean": 37.5}}, "at_295_K": {"mean_free_path_nm": {"along a": 5.55, "along c": 7.16}, "current_weighted_mean_free_path_nm": {"along a": 6.87, "along c": 8.11}}, "on_the_0_K_Fermi_surface": {"electron_phonon_coupling": 0.396, "transport_coupling": {"along a": 0.457, "along c": 0.424}, "log_mean_phonon_meV": 21.0, "squared_plasma_energy_eV2": {"along a": 21.0, "along c": 34.5}}}}, "mean_resistivity_at_295_K": {"range_across_methods_as_percent_of_their_mean": 5.8, "over_copper's_in_the_same_functional": {"r²SCAN": 10.0, "PBEsol": 10.1, "RPBE": 9.27, "r²SCAN with spin–orbit coupling": 10.1}}, "convergence_in_r²SCAN_at_295_K": {"meshes": {"electrons": [20, 20, 20], "phonons": [4, 4, 4], "scattering": [16, 16, 16]}, "compared_with": "only a scattering mesh of half the divisions", "largest_change_of_the_resistivity_along_an_axis_percent": 0.2}, "run_times": ["r²SCAN relaxation of the crystal, with a search for lower electronic states, in the DFT code (5 atoms): 318 s on 32 vCPUs (AMD EPYC).", "PBEsol relaxation of the crystal, with a search for lower electronic states, in the DFT code (5 atoms): 149 s on 32 vCPUs (AMD EPYC).", "RPBE relaxation of the crystal, with a search for lower electronic states, in the DFT code (5 atoms): 168 s on 32 vCPUs (AMD EPYC).", "r²SCAN phonons and phonon-limited resistivity, in the DFT code, 2 runs (5 atoms): 1,316 to 1,422 s each on 32 vCPUs (AMD EPYC).", "PBEsol phonons and phonon-limited resistivity, in the DFT code, 2 runs (5 atoms): 836 to 923 s each on 32 vCPUs (AMD EPYC).", "RPBE phonons and phonon-limited resistivity, in the DFT code, 2 runs (5 atoms): 883 to 913 s each on 32 vCPUs (AMD EPYC).", "r²SCAN with spin–orbit coupling phonons and phonon-limited resistivity, in the DFT code, 2 runs (5 atoms): 422 to 447 s each on one H100."]}